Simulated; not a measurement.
{"formula": "La6IrAu2", "space_group": "P2_1/c", "property": "electric field gradients and quadrupole couplings", "method": {"name": "r²SCAN", "program": "dft", "known_error": "These runs use the DFT code's usual PAW data, as the ground state did."}, "notes": ["The gradients are for atoms at rest. Vzz is the tensor's principal value of largest size. A coupling is the size of eQVzz/h, for the isotope's tabulated quadrupole moment Q (Stone, IAEA, INDC(NDS)-0833, 2021). A site's number counts its element's sites in the structure's order.", "Spin–orbit coupling is left out, which can move the gradients at and beside Ir and Au. In our tests it moved some heavy elements' by next to nothing, and Bi's in Bi₂Se₃ by over half.", "At La1, La2, La3 and Ir, a coarser mesh of k-points may change the gradient by up to a quarter, or by 0.04 × 10²¹ V/m² where it is small.", "The gradients are those of the magnetic state, whose order, uneven filling of the orbitals or slight distortion can give a site a gradient or an asymmetry that the structure's symmetry forbids. Where it makes a site's atoms differ, the largest is given. An NQR line leaves out the hyperfine field of that order, which would split it."], "caution": "Some of these results are doubtful; see the notes after them.", "structure": {"cell": {"a": 7.16, "b": 7.623, "c": 12.49, "beta": 120.28}, "sites": [["La", "4e", 0.1063, 0.0383, 0.2538], ["La", "4e", 0.2468, 0.6834, 0.0712], ["La", "4e", 0.3738, 0.1933, 0.0634], ["Ir", "2a", 0, 0, 0], ["Au", "4e", 0.325, 0.1032, 0.7734]], "relaxed_in": "r²SCAN", "starting_structure": "a calculated one from the Alexandria database"}, "values": {"sites": {"La1": {"Vzz_1e21_V_per_m2": -6.8, "asymmetry": 0.87, "isotope": "139La", "quadrupole_coupling_size_MHz": 33.9, "highest_NQR_line_MHz": 6.67}, "La2": {"Vzz_1e21_V_per_m2": 6.26, "asymmetry": 0.12, "isotope": "139La", "quadrupole_coupling_size_MHz": 31.2, "highest_NQR_line_MHz": 6.68}, "La3": {"Vzz_1e21_V_per_m2": -3.72, "asymmetry": 0.8, "isotope": "139La", "quadrupole_coupling_size_MHz": 18.5, "highest_NQR_line_MHz": 3.7}, "Ir": {"Vzz_1e21_V_per_m2": -13.2, "asymmetry": 0.92, "isotope": "191Ir", "quadrupole_coupling_size_MHz": 260, "highest_NQR_line_MHz": 147}, "Au": {"Vzz_1e21_V_per_m2": -14.2, "asymmetry": 0.85, "Vzz_axis": "at 81° to its shortest bond (to La)", "isotope": "197Au", "quadrupole_coupling_size_MHz": 188, "highest_NQR_line_MHz": 105}}}, "ground_state": {"method": "r²SCAN", "program": "dft", "energy_above_hull_meV_per_atom": 41, "magnetic_order": "ferromagnetic", "kind_of_order_is_decided_in_this_method": false}, "notes_on_the_results": {"notes": ["The gradient at Au is less sure than the known error says. Those of linear gold(I) were 11 to 38% too small, and those of square-planar gold(III) up to 1.9 mm/s off, most of all where the measured one is near zero.", "The gradient at Ir is less sure than the known error says.", "Where the asymmetry is near 1, Vzz's sign and axis say little.", "The remaining notes are on the crystal's structure and ground state.", "The magnetic order is undecided, since a rougher run with opposed spins, which are slight within the atomic spheres, ended near or below parallel spins and wasn't followed up. DFT often gives a metal weak moments that the real one lacks, so this one's may not be real."]}, "run_times": {"this_property": ["r²SCAN single point with electric field gradients (18 atoms, 336 k-points, spin-polarised): 20 min on 16 vCPUs (Intel Xeon).", "r²SCAN single point with electric field gradients on a coarser k-mesh as a check (18 atoms, 168 k-points, spin-polarised): 4.3 min on 16 vCPUs (Intel Xeon).", "Together these used 6.4 vCPU-hours."]}}